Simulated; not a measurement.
{"material": "amorphous SiO₂/largely crystalline HfO₂ with an oxide layer of 75% Ta and 25% Mg", "family": "dipole layers between amorphous silica and largely crystalline hafnia", "design": {"dopant": "Mg", "codopant": "Ta", "share": 75}, "added_cations_1e14_per_cm2": {"Mg": 1.81, "Ta": 5.44}, "method": "Learned potentials made this structure. NEP89 quenched the two films, and PET-MAD relaxed them, and then, with every mass set to 25 u, melted the middle of the stack at 5000 K, held it at 3200 K for 4.5 ps, cooled it to 1400 K in 9 ps and then to 100 K, and relaxed it. r²SCAN at 500 eV (PAW, Γ point, dipole correction) then relaxed it for up to 12 steps, towards 0.12 eV/Å. Atoms tagged 0 stayed where the potentials put them, and those tagged 2 moved as one body. The undoped stacks' and crystalline oxides' values were calculated beforehand in the DFT code, with the same PAW files. A threshold shift is the vacuum step of a blank, which is the same stack with a layer of HfO₂, less this stack's.", "check_against_measurements": "This method missed its check: for six elements, differences between mean shifts were 0.32 V off, where 0.25 was allowed and predicting no change gives 0.44. That supports a large change's direction, and not its size. The other quantities are unchecked.", "limits": "There is no silicon channel, gate metal or fixed charge, and the layer was put at the interface by hand. The potentials have no explicit long-range electrostatics. PET-MAD's energies favour large dipoles more than r²SCAN's do, so it probably exaggerates differences between layers. The slab's free faces can set its gap. The melt's height is fixed by an assumed volume for each oxide, which the added thickness mostly repeats.", "note": "This is one small glass. Its step scatters from glass to glass by 0.6 to 1.2 V, depending on the layer, so only the mean of many is a prediction. A state's shares are as the DFT code divides it among the atoms, and another division would give other shares.", "zero_of_the_shifts": "The blank only adds HfO₂ to HfO₂, which should shift nothing, yet its vacuum step lies 0.26 ± 0.05 V from that of the stack with no layer, for an unknown cause. So the zero of these shifts is unsure by about that much, and those from the blank were mostly more negative than the measured ones. This layer's mean shift is negative from the blank and positive from the stack with no layer, so the calculation doesn't show which way it moves a threshold.", "threshold_shift_of_all_cells_V": {"mean": -0.148, "standard_error": 0.067, "cells": 127, "mean_from_the_stack_with_no_layer": 0.116}, "r2SCAN": {"vacuum_step_hafnia_less_silica_eV": -0.457, "slab_gap_eV": 3.345, "highest_filled_state_shares": {"O": 0.93, "Si": 0.0, "Hf": 0.04, "Ta": 0.01, "Mg": 0.02}, "lowest_empty_state_shares": {"O": 0.37, "Si": 0.01, "Hf": 0.02, "Ta": 0.6, "Mg": 0.0}, "threshold_shift_V": -0.317, "largest_force_left_eV_per_angstrom": 0.113, "dopants": {"Mg": {"effective_coordination_number": 4.26, "oxygen_bond_angstrom": 2.002, "share_of_its_oxygens_on_Si": 0.11, "share_of_its_oxygens_on_Hf": 0.89}, "Ta": {"effective_coordination_number": 5.06, "oxygen_bond_angstrom": 1.938, "share_of_its_oxygens_on_Si": 0.26, "share_of_its_oxygens_on_Hf": 0.52}}, "Si_O_Si_bridges": 44, "oxygens_on_one_Si": 8, "O_O_bonds": 0}, "structure_from_the_learned_potentials": {"cell_angstrom": [10.5, 10.5, 29.0], "elements": "O O O O O O Si O O O O Si O Si O O O O O O Si Si O O O Si O O Si Si O O Si O O O Si Si O O O Si O Si O Si O O O O O Si Si Si O O Si Si O Si O Si O Si O O O Si O O O Si O O O Hf O O O Hf Hf Hf O O O Hf Hf O O O O O O O O O O O Hf O O Hf O Hf O Hf O O Hf Hf O O Hf O O Hf Hf Hf O O O O O Hf Hf Hf O O O O O O Hf O O O Hf Hf O O Hf Hf O O O O O Ta O O O O Ta Ta O Mg Ta Ta O Ta O O O O Mg O O O O", "tags": "1000110101101101010001000110101111010011010010111001100011011011001000101211222212112122121222211111122121122121211221122221211112122112111222121111111111111111111111111", "positions_angstrom": [[8.814, 4.092, 16.25], [0.661, 9.747, 8.055], [6.392, 0.08, 5.79], [7.056, 6.276, 7.68], [7.716, 9.553, 10.572], [6.65, 4.113, 9.375], [3.548, 4.322, 8.302], [9.807, 1.044, 11.461], [1.014, 5.761, 5.432], [1.265, 9.831, 10.723], [3.596, 10.144, 13.047], [2.032, 4.522, 5.731], [4.657, 5.711, 12.133], [5.066, 9.834, 12.359], [0.21, 8.219, 5.937], [8.878, 2.165, 9.36], [8.786, 9.761, 6.78], [3.775, 5.25, 9.613], [6.623, 9.384, 8.204], [3.448, 2.837, 8.949], [7.683, 5.137, 8.611], [4.806, 6.863, 13.27], [4.848, 4.446, 7.332], [6.923, 8.059, 5.855], [3.56, 4.6, 5.079], [10.119, 6.486, 9.427], [4.94, 3.293, 11.063], [0.083, 6.417, 7.843], [1.48, 0.007, 9.261], [8.781, 2.547, 7.804], [7.973, 7.326, 12.155], [2.498, 4.277, 11.663], [0.265, 10.325, 11.942], [1.014, 0.407, 13.224], [0.452, 0.403, 5.677], [0.033, 3.512, 11.005], [10.4, 6.648, 6.233], [6.131, 1.59, 6.357], [0.763, 5.906, 10.428], [5.701, 3.387, 13.848], [1.228, 3.154, 5.282], [0.943, 4.73, 11.553], [7.602, 1.926, 6.917], [0.953, 1.858, 6.243], [9.638, 7.937, 9.97], [5.069, 4.354, 5.726], [8.739, 5.664, 9.688], [5.257, 8.242, 12.57], [6.398, 1.328, 9.627], [2.431, 1.623, 6.852], [10.278, 2.245, 7.297], [10.177, 2.111, 10.325], [6.472, 10.17, 9.713], [3.51, 1.493, 8.045], [5.62, 2.829, 5.406], [5.017, 1.381, 7.511], [7.731, 7.256, 13.778], [6.308, 2.818, 10.297], [8.871, 6.285, 5.747], [3.985, 4.63, 11.124], [0.94, 1.528, 9.495], [7.275, 6.494, 6.088], [6.219, 6.582, 14.197], [8.722, 8.452, 11.22], [2.263, 4.556, 7.343], [8.531, 4.134, 7.672], [5.188, 9.947, 10.721], [10.399, 9.663, 6.609], [6.222, 5.468, 5.333], [3.064, 0.186, 8.854], [9.754, 9.123, 12.277], [7.186, 9.444, 6.669], [9.63, 9.539, 19.045], [4.115, 10.101, 23.908], [4.172, 8.764, 19.02], [9.182, 7.73, 19.613], [9.352, 2.455, 21.907], [7.612, 7.661, 23.863], [7.617, 10.104, 23.911], [5.863, 3.702, 23.491], [5.711, 2.34, 19.781], [7.614, 1.044, 22.386], [7.672, 8.707, 14.432], [7.724, 1.476, 20.232], [4.113, 2.408, 23.858], [8.053, 0.138, 18.601], [4.118, 6.288, 22.385], [9.365, 10.424, 22.097], [8.878, 6.757, 17.921], [4.112, 4.852, 23.917], [0.554, 6.828, 20.059], [2.358, 2.448, 21.906], [0.618, 4.848, 23.921], [9.36, 7.702, 21.905], [5.867, 10.425, 22.094], [9.216, 4.445, 19.097], [5.576, 1.372, 15.932], [6.085, 6.446, 17.989], [2.302, 2.381, 19.8], [7.571, 6.523, 20.305], [7.414, 2.683, 11.49], [5.867, 8.954, 23.483], [5.86, 2.452, 21.903], [4.398, 5.053, 18.044], [7.613, 4.853, 23.921], [9.724, 2.69, 19.905], [0.757, 0.908, 16.001], [0.608, 2.406, 23.861], [9.362, 3.703, 23.495], [5.902, 7.558, 19.752], [5.866, 5.173, 22.101], [4.022, 1.228, 20.329], [7.614, 6.292, 22.391], [5.842, 9.22, 16.502], [3.9, 6.638, 16.684], [2.368, 8.95, 23.484], [0.618, 6.286, 22.388], [6.881, 10.327, 15.158], [6.434, 4.003, 18.955], [2.374, 7.697, 21.899], [7.607, 2.41, 23.864], [4.122, 7.659, 23.857], [9.366, 5.176, 22.109], [2.471, 7.383, 19.44], [4.114, 1.039, 22.383], [9.445, 1.971, 16.156], [3.973, 3.506, 19.281], [7.203, 8.979, 19.409], [8.29, 0.21, 16.551], [0.623, 7.656, 23.855], [5.958, 0.839, 18.435], [2.366, 5.17, 22.098], [9.365, 8.955, 23.489], [0.649, 1.223, 20.248], [0.878, 3.785, 20.374], [0.616, 10.097, 23.914], [7.826, 5.048, 17.846], [4.427, 10.216, 17.67], [8.656, 4.068, 13.571], [2.363, 10.422, 22.095], [0.614, 1.038, 22.388], [2.364, 3.702, 23.491], [0.974, 6.07, 15.677], [5.867, 7.701, 21.899], [3.326, 3.803, 16.486], [3.128, 1.784, 14.956], [8.852, 6.419, 14.581], [2.38, 10.39, 14.468], [2.444, 5.63, 18.554], [6.1, 0.256, 13.222], [2.957, 1.258, 17.806], [3.34, 9.638, 16.001], [2.309, 7.458, 15.905], [4.825, 2.968, 15.483], [1.489, 8.715, 14.668], [5.665, 7.283, 16.184], [1.946, 2.336, 16.557], [10.148, 5.007, 14.78], [3.57, 7.032, 14.248], [7.43, 2.814, 13.324], [0.472, 5.149, 13.053], [0.488, 3.301, 15.327], [1.806, 8.049, 17.62], [1.066, 3.09, 18.025], [0.612, 5.063, 18.928], [9.139, 1.902, 18.104], [4.212, 6.403, 20.157], [8.183, 1.543, 14.492], [5.766, 4.235, 16.492]]}, "structure_after_r2SCAN": {"cell_angstrom": [10.5, 10.5, 29.0], "elements": "O O O O O O Si O O O O Si O Si O O O O O O Si Si O O O Si O O Si Si O O Si O O O Si Si O O O Si O Si O Si O O O O O Si Si Si O O Si Si O Si O Si O Si O O O Si O O O Si O O O Hf O O O Hf Hf Hf O O O Hf Hf O O O O O O O O O O O Hf O O Hf O Hf O Hf O O Hf Hf O O Hf O O Hf Hf Hf O O O O O Hf Hf Hf O O O O O O Hf O O O Hf Hf O O Hf Hf O O O O O Ta O O O O Ta Ta O Mg Ta Ta O Ta O O O O Mg O O O O", "tags": "1000110101101101010001000110101111010011010010111001100011011011001000101211222212112122121222211111122121122121211221122221211112122112111222121111111111111111111111111", "positions_angstrom": [[9.206, 3.854, 16.162], [0.661, 9.747, 8.055], [6.392, 0.08, 5.79], [7.056, 6.276, 7.68], [7.765, 9.5, 10.552], [6.648, 4.098, 9.344], [3.548, 4.322, 8.302], [9.904, 1.085, 11.531], [1.014, 5.761, 5.432], [1.272, 9.799, 10.695], [3.754, 9.964, 13.022], [2.032, 4.522, 5.731], [4.799, 5.584, 12.061], [5.203, 9.69, 12.333], [0.21, 8.219, 5.937], [8.914, 2.108, 9.342], [8.786, 9.761, 6.78], [3.831, 5.241, 9.599], [6.623, 9.384, 8.204], [3.448, 2.837, 8.949], [7.683, 5.137, 8.611], [5.025, 6.718, 13.188], [4.848, 4.446, 7.332], [6.923, 8.059, 5.855], [3.56, 4.6, 5.079], [10.147, 6.467, 9.424], [4.979, 3.19, 11.021], [0.083, 6.417, 7.843], [1.491, -0.011, 9.253], [8.781, 2.547, 7.804], [8.166, 7.18, 12.065], [2.567, 4.193, 11.576], [0.338, 10.3, 11.95], [1.178, 0.252, 13.212], [0.452, 0.403, 5.677], [0.072, 3.524, 10.925], [10.4, 6.648, 6.233], [6.131, 1.59, 6.357], [0.816, 5.889, 10.394], [6.088, 3.198, 13.751], [1.228, 3.154, 5.282], [1.029, 4.695, 11.492], [7.602, 1.926, 6.917], [0.953, 1.858, 6.243], [9.714, 7.938, 9.932], [5.069, 4.354, 5.726], [8.752, 5.666, 9.677], [5.462, 8.097, 12.49], [6.438, 1.284, 9.615], [2.431, 1.623, 6.852], [10.278, 2.245, 7.297], [10.212, 2.098, 10.314], [6.513, 10.132, 9.712], [3.51, 1.493, 8.045], [5.62, 2.829, 5.406], [5.017, 1.381, 7.511], [7.955, 7.021, 13.681], [6.363, 2.783, 10.266], [8.871, 6.285, 5.747], [4.06, 4.546, 11.074], [0.961, 1.509, 9.483], [7.275, 6.494, 6.088], [6.44, 6.361, 14.058], [8.797, 8.418, 11.189], [2.263, 4.556, 7.343], [8.531, 4.134, 7.672], [5.238, 9.868, 10.698], [10.399, 9.663, 6.609], [6.222, 5.468, 5.333], [3.064, 0.186, 8.854], [9.776, 9.134, 12.258], [7.186, 9.444, 6.669], [10.136, 9.26, 18.793], [4.638, 9.729, 23.677], [4.639, 8.49, 18.9], [9.7, 7.469, 19.427], [9.875, 2.082, 21.676], [8.135, 7.289, 23.632], [8.141, 9.731, 23.68], [6.386, 3.33, 23.26], [6.21, 2.034, 19.573], [8.137, 0.671, 22.155], [7.884, 8.448, 14.368], [8.237, 1.142, 20.009], [4.636, 2.036, 23.627], [8.532, -0.177, 18.383], [4.641, 5.916, 22.154], [9.888, 10.052, 21.866], [9.473, 6.456, 17.762], [4.635, 4.479, 23.685], [1.042, 6.507, 19.912], [2.881, 2.076, 21.675], [1.141, 4.476, 23.69], [9.883, 7.33, 21.674], [6.39, 10.053, 21.863], [9.678, 4.113, 18.983], [5.91, 1.145, 15.828], [6.573, 6.214, 17.777], [2.79, 2.083, 19.593], [8.067, 6.173, 20.031], [7.546, 2.713, 11.368], [6.39, 8.581, 23.252], [6.384, 2.079, 21.672], [4.841, 4.813, 17.936], [8.136, 4.481, 23.689], [10.237, 2.34, 19.682], [1.179, 0.688, 15.831], [1.131, 2.034, 23.63], [9.885, 3.331, 23.264], [6.403, 7.29, 19.549], [6.389, 4.8, 21.87], [4.52, 0.867, 20.066], [8.138, 5.919, 22.16], [6.152, 9.022, 16.396], [4.271, 6.46, 16.623], [2.892, 8.578, 23.253], [1.142, 5.913, 22.157], [7.186, 10.128, 15.04], [6.903, 3.739, 18.847], [2.897, 7.325, 21.668], [8.13, 2.038, 23.633], [4.645, 7.287, 23.625], [9.889, 4.804, 21.878], [2.957, 7.075, 19.311], [4.638, 0.667, 22.152], [9.823, 1.703, 15.944], [4.468, 3.186, 19.072], [7.742, 8.685, 19.289], [8.696, -0.076, 16.341], [1.146, 7.284, 23.624], [6.437, 0.534, 18.239], [2.889, 4.798, 21.867], [9.889, 8.582, 23.258], [1.176, 0.879, 20.009], [1.369, 3.458, 20.225], [1.139, 9.725, 23.683], [8.29, 4.826, 17.815], [4.785, 10.012, 17.6], [9.015, 3.781, 13.526], [2.886, 10.05, 21.864], [1.137, 0.666, 22.157], [2.887, 3.33, 23.26], [1.291, 5.87, 15.636], [6.39, 7.328, 21.668], [3.672, 3.639, 16.308], [3.491, 1.579, 14.835], [9.054, 6.169, 14.497], [2.54, 10.181, 14.48], [2.882, 5.32, 18.434], [6.319, 0.067, 13.138], [3.344, 1.087, 17.611], [3.61, 9.388, 15.942], [2.646, 7.278, 15.863], [5.173, 2.738, 15.346], [1.714, 8.49, 14.632], [6.017, 7.099, 16.06], [2.317, 2.229, 16.376], [10.435, 4.843, 14.766], [3.815, 6.87, 14.197], [7.774, 2.571, 13.191], [0.66, 5.1, 13.01], [0.858, 3.1, 15.17], [2.165, 7.813, 17.594], [1.424, 2.85, 17.891], [1.052, 4.77, 18.792], [9.595, 1.591, 17.873], [4.75, 6.056, 19.915], [8.522, 1.255, 14.328], [6.115, 3.949, 16.405]]}, "run_times": ["melt and quench of 2 cells with the learned potential PET-MAD, 64 runs (169 atoms): 2,224 to 4,476 s each on 4 vCPUs (AMD EPYC, Intel Xeon).", "r²SCAN relaxation, 128 runs (169 atoms): 119 to 1,225 s each on 16 vCPUs (AMD EPYC, Intel Xeon).", "HSE06 single point, 4 runs (169 atoms): 440 to 830 s each on 16 vCPUs (AMD EPYC, Intel Xeon)."]}